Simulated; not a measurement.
{"formula": "Ti6Rh7Al16", "space_group": "Fm-3m", "property": "shifts of the vibrations at Γ with pressure", "method": {"name": "harmonic modes at Γ, from force constants by displacements in r²SCAN, in cells with 2% less and more volume, with the shape and atoms relaxed, in the same magnetic order", "program": "The DFT code, with our own scripts for the modes and their slopes", "known_error": "In our only test on a metal, Sb, the slope was nearly twice the measured one, while in 14 insulators without moments, half of 62 measured slopes, all under 10 cm⁻¹ per GPa, were met within 0.4."}, "notes": ["A Grüneisen parameter is −d ln ν/d ln V, and a slope is that times the frequency over the bulk modulus, both at zero pressure and 0 K.", "A line whose frequency is imaginary or zero is given no shift.", "In our tests, two codes' Grüneisen parameters differed by up to 0.15 for lines above 170 cm⁻¹, and mostly by up to 0.4 for those from 90 to 150, and none under 90 was compared. For a line near 90 cm⁻¹ that pressure softens fast, they were −5.9 and −4.4.", "A negative frequency is an imaginary one.", "The k-points can move a metal's low modes far: in our tests a denser mesh raised one by half in one metal, and made a large imaginary one real in another."], "caution": "Some of these results are doubtful; see the notes after them.", "values": {"highest_mode_slope_cm-1_per_GPa": null, "highest_mode_gruneisen_parameter": null, "least_gruneisen_parameter_of_modes_from_50_cm-1": null, "modes": [{"frequency_cm-1": -67, "symmetry": "Eg", "allowed_in": "Raman", "gruneisen_parameter": null, "slope_cm-1_per_GPa": null, "kinetic_energy_and_motion": "Ti 100%"}, {"frequency_cm-1": 90, "symmetry": "T2u", "allowed_in": "neither Raman nor infrared", "gruneisen_parameter": null, "slope_cm-1_per_GPa": null, "kinetic_energy_and_motion": "Rh 77%, Al 17%"}, {"frequency_cm-1": 106, "symmetry": "T1u", "allowed_in": "infrared", "gruneisen_parameter": null, "slope_cm-1_per_GPa": null, "kinetic_energy_and_motion": "Rh 60%, Ti 33%"}, {"frequency_cm-1": 130, "symmetry": "T2u", "allowed_in": "neither Raman nor infrared", "gruneisen_parameter": null, "slope_cm-1_per_GPa": null, "kinetic_energy_and_motion": "Rh 90%"}, {"frequency_cm-1": 143, "symmetry": "Eu", "allowed_in": "neither Raman nor infrared", "gruneisen_parameter": null, "slope_cm-1_per_GPa": null, "kinetic_energy_and_motion": "Rh 86%"}, {"frequency_cm-1": 145, "symmetry": "T1u", "allowed_in": "infrared", "gruneisen_parameter": null, "slope_cm-1_per_GPa": null, "kinetic_energy_and_motion": "Ti 60%, Rh 34%"}, {"frequency_cm-1": 159, "symmetry": "A1g", "allowed_in": "Raman", "gruneisen_parameter": null, "slope_cm-1_per_GPa": null, "kinetic_energy_and_motion": "Ti 98%"}, {"frequency_cm-1": 163, "symmetry": "T2g", "allowed_in": "Raman", "gruneisen_parameter": null, "slope_cm-1_per_GPa": null, "kinetic_energy_and_motion": "Ti 57%, Al 43%"}, {"frequency_cm-1": 174, "symmetry": "T1u", "allowed_in": "infrared", "gruneisen_parameter": null, "slope_cm-1_per_GPa": null, "kinetic_energy_and_motion": "Rh 89%"}, {"frequency_cm-1": 180, "symmetry": "T1u", "allowed_in": "infrared", "gruneisen_parameter": null, "slope_cm-1_per_GPa": null, "kinetic_energy_and_motion": "Rh 41%, Ti 35%, Al 24%"}, {"frequency_cm-1": 196, "symmetry": "T1u", "allowed_in": "infrared", "gruneisen_parameter": null, "slope_cm-1_per_GPa": null, "kinetic_energy_and_motion": "Rh 90%"}, {"frequency_cm-1": 204, "symmetry": "A2u", "allowed_in": "neither Raman nor infrared", "gruneisen_parameter": null, "slope_cm-1_per_GPa": null, "kinetic_energy_and_motion": "Rh 80%, Al 20%"}, {"frequency_cm-1": 207, "symmetry": "Eu", "allowed_in": "neither Raman nor infrared", "gruneisen_parameter": null, "slope_cm-1_per_GPa": null, "kinetic_energy_and_motion": "Al 100%"}, {"frequency_cm-1": 211, "symmetry": "T1g", "allowed_in": "neither Raman nor infrared", "gruneisen_parameter": null, "slope_cm-1_per_GPa": null, "kinetic_energy_and_motion": "Al 79%, Ti 21%"}, {"frequency_cm-1": 231, "symmetry": "T1g", "allowed_in": "neither Raman nor infrared", "gruneisen_parameter": null, "slope_cm-1_per_GPa": null, "kinetic_energy_and_motion": "Ti 69%, Al 31%"}, {"frequency_cm-1": 235, "symmetry": "T2u", "allowed_in": "neither Raman nor infrared", "gruneisen_parameter": null, "slope_cm-1_per_GPa": null, "kinetic_energy_and_motion": "Ti 78%"}, {"frequency_cm-1": 244, "symmetry": "A1g", "allowed_in": "Raman", "gruneisen_parameter": null, "slope_cm-1_per_GPa": null, "kinetic_energy_and_motion": "Al 98%"}, {"frequency_cm-1": 247, "symmetry": "T1u", "allowed_in": "infrared", "gruneisen_parameter": null, "slope_cm-1_per_GPa": null, "kinetic_energy_and_motion": "Al 83%"}, {"frequency_cm-1": 248, "symmetry": "T2g", "allowed_in": "Raman", "gruneisen_parameter": null, "slope_cm-1_per_GPa": null, "kinetic_energy_and_motion": "Al 85%"}, {"frequency_cm-1": 254, "symmetry": "A2u", "allowed_in": "neither Raman nor infrared", "gruneisen_parameter": null, "slope_cm-1_per_GPa": null, "kinetic_energy_and_motion": "Al 81%, Rh 19%"}, {"frequency_cm-1": 268, "symmetry": "Eg", "allowed_in": "Raman", "gruneisen_parameter": null, "slope_cm-1_per_GPa": null, "kinetic_energy_and_motion": "Al 100%"}, {"frequency_cm-1": 269, "symmetry": "T2u", "allowed_in": "neither Raman nor infrared", "gruneisen_parameter": null, "slope_cm-1_per_GPa": null, "kinetic_energy_and_motion": "Al 88%"}, {"frequency_cm-1": 299, "symmetry": "T2g", "allowed_in": "Raman", "gruneisen_parameter": null, "slope_cm-1_per_GPa": null, "kinetic_energy_and_motion": "Al 96%"}, {"frequency_cm-1": 302, "symmetry": "T1u", "allowed_in": "infrared", "gruneisen_parameter": null, "slope_cm-1_per_GPa": null, "kinetic_energy_and_motion": "Al 72%, Ti 18%"}, {"frequency_cm-1": 311, "symmetry": "T2g", "allowed_in": "Raman", "gruneisen_parameter": null, "slope_cm-1_per_GPa": null, "kinetic_energy_and_motion": "Al 78%, Ti 22%"}, {"frequency_cm-1": 326, "symmetry": "T1u", "allowed_in": "infrared", "gruneisen_parameter": null, "slope_cm-1_per_GPa": null, "kinetic_energy_and_motion": "Al 78%"}, {"frequency_cm-1": 329, "symmetry": "A2u", "allowed_in": "neither Raman nor infrared", "gruneisen_parameter": null, "slope_cm-1_per_GPa": null, "kinetic_energy_and_motion": "Al 99%"}, {"frequency_cm-1": 375, "symmetry": "T1g", "allowed_in": "neither Raman nor infrared", "gruneisen_parameter": null, "slope_cm-1_per_GPa": null, "kinetic_energy_and_motion": "Al 89%"}, {"frequency_cm-1": 379, "symmetry": "A1g", "allowed_in": "Raman", "gruneisen_parameter": null, "slope_cm-1_per_GPa": null, "kinetic_energy_and_motion": "Al 100%"}, {"frequency_cm-1": 381, "symmetry": "Eu", "allowed_in": "neither Raman nor infrared", "gruneisen_parameter": null, "slope_cm-1_per_GPa": null, "kinetic_energy_and_motion": "Al 86%"}, {"frequency_cm-1": 388, "symmetry": "Eg", "allowed_in": "Raman", "gruneisen_parameter": null, "slope_cm-1_per_GPa": null, "kinetic_energy_and_motion": "Al 100%"}, {"frequency_cm-1": 390, "symmetry": "T2u", "allowed_in": "neither Raman nor infrared", "gruneisen_parameter": null, "slope_cm-1_per_GPa": null, "kinetic_energy_and_motion": "Al 80%"}, {"frequency_cm-1": 399, "symmetry": "T2g", "allowed_in": "Raman", "gruneisen_parameter": null, "slope_cm-1_per_GPa": null, "kinetic_energy_and_motion": "Al 98%"}, {"frequency_cm-1": 401, "symmetry": "T1u", "allowed_in": "infrared", "gruneisen_parameter": null, "slope_cm-1_per_GPa": null, "kinetic_energy_and_motion": "Al 91%"}], "bulk_modulus_GPa": 153}, "structure": {"cell": {"a": 12.044}, "sites": [["Ti", "24e", 0.321, 0, 0], ["Rh", "4a", 0, 0, 0], ["Rh", "24d", 0, 0.25, 0.25], ["Al", "32f", 0.1199, 0.1199, 0.1199], ["Al", "32f", 0.341, 0.341, 0.341]], "relaxed_in": "r²SCAN", "starting_structure": "a calculated one from the Materials Project"}, "ground_state": {"method": "r²SCAN", "program": "dft", "energy_above_hull_meV_per_atom": 19, "magnetic_order": "ferromagnetic", "kind_of_order_is_decided_in_this_method": false}, "notes_on_the_results": {"notes": ["In frozen waves, with the same functional and other k-points, the mode nearest to the one at 67i cm⁻¹ lies at 49i, so that frequency is doubtful.", "If it's really a metal, free electrons largely hide the infrared lines.", "An imaginary frequency means that in r²SCAN the crystal would distort along that vibration. Moving the atoms along the vibration at 67i cm⁻¹ would lower the space group to I4/mmm, or further, depending on how its components are combined.", "No shift counts as a value, since the structure is unstable as calculated.", "Its harmonic spectrum, by frozen waves, has a mode of 79i cm⁻¹ at X, so the crystal may distort at 0 K, and all of this is for the undistorted structure. r²SCAN can invent an imaginary mode in a magnetic metal: in our test it gave a stable ferromagnet (hcp Co) a large one, in two programs.", "The remaining notes are on the crystal's structure and ground state.", "The magnetic order is undecided, since the lowest states are too close to rank with confidence. DFT often gives a metal weak moments that the real one lacks, so this one's may not be real."]}, "run_times": {"this_property": ["r²SCAN relaxation in a fixed cell, 3 runs (29 atoms, 6×6×6 k-mesh, spin-polarised): from 38 s (3 steps) to 55 s (4 steps) on 16 vCPUs (AMD EPYC), summing to 2.3 min.", "r²SCAN finite-difference Γ-point phonons with their ground state, 3 runs (29 atoms, 6×6×6 k-mesh, spin-polarised): 16 to 26 min each on 16 vCPUs (AMD EPYC), summing to 59 min.", "Together these used 16 vCPU-hours."]}}